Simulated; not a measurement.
{"formula": "Cs2LiPO4", "space_group": "Cmc2_1", "property": "Raman spectrum", "method": {"name": "harmonic modes at Γ, from force constants, Born charges and Raman tensors by perturbation theory in r²SCAN, with Placzek's formula for a powder's areas at 532 nm and 300 K, off resonance", "program": "The DFT code, with our own scripts for the modes, their symmetries and their areas", "known_error": "In our tests on 40 insulators, half of 110 measured Raman lines were met within 1.4%, and nine in ten within 7%; the line of largest area was the one that is measured strongest in 8 of 10 crystals (whose spectra we took from memory), and no efficiency was set against a measured one."}, "notes": ["Strongest means of largest area. Widths aren't calculated, and a narrow line may stand taller.", "Only a few kinds of bond are examined in naming a mode's motion, so it may also stretch others.", "Stability away from Γ wasn't calculated.", "The remaining notes are on the crystal's structure and ground state.", "The gap in r²SCAN is typically 20 to 30% too narrow, by our tests."], "values": {"lines_allowed_by_symmetry": 45, "strongest_line_cm-1": 917, "strongest_line_percent_of_area": 34, "strongest_line_efficiency_1e-9_per_cm_per_sr": 31, "total_efficiency_1e-9_per_cm_per_sr": 91, "lines": [{"frequency_cm-1": 46, "symmetry": "A1", "area_percent_of_strongest": null, "kinetic_energy_and_motion": "Cs 93%"}, {"frequency_cm-1": 55, "symmetry": "A2", "area_percent_of_strongest": 1, "kinetic_energy_and_motion": "Cs 89%"}, {"frequency_cm-1": 57, "symmetry": "B2", "area_percent_of_strongest": 9, "kinetic_energy_and_motion": "Cs 99%"}, {"frequency_cm-1": 61, "symmetry": "A1", "area_percent_of_strongest": 13, "kinetic_energy_and_motion": "Cs 97%"}, {"frequency_cm-1": 76, "symmetry": "B2", "area_percent_of_strongest": 4, "kinetic_energy_and_motion": "Cs 86%"}, {"frequency_cm-1": 78, "symmetry": "A2", "area_percent_of_strongest": 2, "kinetic_energy_and_motion": "Cs 91%"}, {"frequency_cm-1": 78, "symmetry": "A1", "area_percent_of_strongest": 38, "kinetic_energy_and_motion": "Cs 98%"}, {"frequency_cm-1": 79, "symmetry": "B2", "area_percent_of_strongest": "<1", "kinetic_energy_and_motion": "Cs 98%"}, {"frequency_cm-1": 82, "symmetry": "B1", "area_percent_of_strongest": 3, "kinetic_energy_and_motion": "Cs 85%, O 15%"}, {"frequency_cm-1": 94, "symmetry": "B2", "area_percent_of_strongest": 3, "kinetic_energy_and_motion": "O 41%, Cs 40%, P 16%"}, {"frequency_cm-1": 103, "symmetry": "A1", "area_percent_of_strongest": 8, "kinetic_energy_and_motion": "O 46%, Cs 29%, P 22%; shifts PO₄ groups"}, {"frequency_cm-1": 111, "symmetry": "A2", "area_percent_of_strongest": "<1", "kinetic_energy_and_motion": "O 75%"}, {"frequency_cm-1": 111, "symmetry": "A1", "area_percent_of_strongest": 8, "kinetic_energy_and_motion": "O 68%, P 21%; shifts PO₄ groups"}, {"frequency_cm-1": 116, "symmetry": "B1", "area_percent_of_strongest": 6, "kinetic_energy_and_motion": "O 56%, Cs 23%, P 17%"}, {"frequency_cm-1": 143, "symmetry": "B1", "area_percent_of_strongest": "<1", "kinetic_energy_and_motion": "O 85%; turns PO₄ groups"}, {"frequency_cm-1": 157, "symmetry": "A2", "area_percent_of_strongest": 4, "kinetic_energy_and_motion": "O 88%; turns PO₄ groups"}, {"frequency_cm-1": 158, "symmetry": "B1", "area_percent_of_strongest": "<1", "kinetic_energy_and_motion": "O 89%; turns PO₄ groups"}, {"frequency_cm-1": 181, "symmetry": "B2", "area_percent_of_strongest": 7, "kinetic_energy_and_motion": "O 68%, P 30%; shifts PO₄ groups"}, {"frequency_cm-1": 184, "symmetry": "A1", "area_percent_of_strongest": 6, "kinetic_energy_and_motion": "O 85%; turns PO₄ groups"}, {"frequency_cm-1": 190, "symmetry": "A2", "area_percent_of_strongest": 1, "kinetic_energy_and_motion": "O 82%; turns PO₄ groups"}, {"frequency_cm-1": 208, "symmetry": "B2", "area_percent_of_strongest": 4, "kinetic_energy_and_motion": "O 91%; turns PO₄ groups"}, {"frequency_cm-1": 360, "symmetry": "B2", "area_percent_of_strongest": "<1", "kinetic_energy_and_motion": "Li 90%"}, {"frequency_cm-1": 365, "symmetry": "A1", "area_percent_of_strongest": 4, "kinetic_energy_and_motion": "Li 92%"}, {"frequency_cm-1": 378, "symmetry": "A2", "area_percent_of_strongest": 10, "kinetic_energy_and_motion": "O 70%, Li 29%; bends PO₄ groups"}, {"frequency_cm-1": 390, "symmetry": "B1", "area_percent_of_strongest": 3, "kinetic_energy_and_motion": "O 91%; bends PO₄ groups"}, {"frequency_cm-1": 403, "symmetry": "A2", "area_percent_of_strongest": 8, "kinetic_energy_and_motion": "O 50%, Li 49%"}, {"frequency_cm-1": 415, "symmetry": "A1", "area_percent_of_strongest": 9, "kinetic_energy_and_motion": "O 86%; bends PO₄ groups"}, {"frequency_cm-1": 422, "symmetry": "B2", "area_percent_of_strongest": 2, "kinetic_energy_and_motion": "O 83%, Li 16%; bends PO₄ groups"}, {"frequency_cm-1": 427, "symmetry": "B1", "area_percent_of_strongest": "<1", "kinetic_energy_and_motion": "Li 79%, O 21%"}, {"frequency_cm-1": 468, "symmetry": "A1", "area_percent_of_strongest": 1, "kinetic_energy_and_motion": "Li 67%, O 31%"}, {"frequency_cm-1": 499, "symmetry": "B2", "area_percent_of_strongest": 2, "kinetic_energy_and_motion": "Li 84%, O 16%"}, {"frequency_cm-1": 542, "symmetry": "A1", "area_percent_of_strongest": 5, "kinetic_energy_and_motion": "O 77%, P 22%; bends PO₄ groups"}, {"frequency_cm-1": 550, "symmetry": "B2", "area_percent_of_strongest": 2, "kinetic_energy_and_motion": "O 77%, P 20%; bends PO₄ groups"}, {"frequency_cm-1": 557, "symmetry": "B1", "area_percent_of_strongest": 5, "kinetic_energy_and_motion": "O 68%, P 26%; bends PO₄ groups"}, {"frequency_cm-1": 576, "symmetry": "A2", "area_percent_of_strongest": "<1", "kinetic_energy_and_motion": "O 64%, P 21%, Li 16%; bends PO₄ groups"}, {"frequency_cm-1": 579, "symmetry": "B2", "area_percent_of_strongest": "<1", "kinetic_energy_and_motion": "O 80%, P 20%; bends PO₄ groups"}, {"frequency_cm-1": 595, "symmetry": "A1", "area_percent_of_strongest": 4, "kinetic_energy_and_motion": "O 64%, P 22%; bends PO₄ groups"}, {"frequency_cm-1": 917, "symmetry": "A1", "area_percent_of_strongest": 100, "kinetic_energy_and_motion": "O 99%; stretches P–O symmetrically"}, {"frequency_cm-1": 919, "symmetry": "B2", "area_percent_of_strongest": "<1", "kinetic_energy_and_motion": "O 97%; stretches P–O symmetrically"}, {"frequency_cm-1": 977, "symmetry": "A1", "area_percent_of_strongest": 10, "kinetic_energy_and_motion": "O 55%, P 45%; stretches P–O antisymmetrically"}, {"frequency_cm-1": 988, "symmetry": "B2", "area_percent_of_strongest": 3, "kinetic_energy_and_motion": "O 55%, P 44%; stretches P–O antisymmetrically"}, {"frequency_cm-1": 1006, "symmetry": "A1", "area_percent_of_strongest": 1, "kinetic_energy_and_motion": "O 56%, P 44%; stretches P–O antisymmetrically"}, {"frequency_cm-1": 1008, "symmetry": "B1", "area_percent_of_strongest": "<1", "kinetic_energy_and_motion": "O 56%, P 44%; stretches P–O antisymmetrically"}, {"frequency_cm-1": 1014, "symmetry": "A2", "area_percent_of_strongest": 2, "kinetic_energy_and_motion": "O 56%, P 44%; stretches P–O antisymmetrically"}, {"frequency_cm-1": 1050, "symmetry": "B2", "area_percent_of_strongest": 2, "kinetic_energy_and_motion": "O 56%, P 44%; stretches P–O antisymmetrically"}], "optical_modes_by_where_symmetry_allows_them": {"Raman": "9A2", "Raman and infrared": "14A1 + 8B1 + 14B2"}, "mean_electronic_permittivity": 2.65}, "structure": {"cell": {"a": 5.831, "b": 12.094, "c": 8.043}, "sites": [["Cs", "4a", 0, 0.0746, 0], ["Cs", "4a", 0, 0.3962, 0.1411], ["Li", "4a", 0, 0.209, 0.4114], ["P", "4a", 0, 0.2957, 0.697], ["O", "4a", 0, 0.1705, 0.6522], ["O", "4a", 0, 0.358, 0.5282], ["O", "8b", 0.2177, 0.3253, 0.7976]], "relaxed_in": "r²SCAN", "starting_structure": "a calculated one from the Open Quantum Materials Database"}, "ground_state": {"method": "r²SCAN", "program": "dft", "energy_above_hull_meV_per_atom": 0, "magnetic_order": "none"}, "notes_on_the_results": {"notes": ["Its lines under 50 cm⁻¹ aren't counted among the strongest, in the shares or in the efficiencies. They lie close to the laser's own line, and their areas go nearly as the inverse square of an unsure frequency. As calculated, and in percent of the strongest line above 50 cm⁻¹, the area is 15 at 46 cm⁻¹.", "In the vibration at 917 cm⁻¹, with the largest move of an atom taken as 0.1 Å, the first-order changes of length include +0.07 to +0.11 Å for P–O (1.55 to 1.56 Å long), −0.08 to +0.01 Å for Li–O (1.93 to 2.03 Å long, and changing most at 1.93) and −0.10 to −0.01 Å for Cs–O (3.03 to 3.39 Å long, and changing most at 3.21).", "For the three strongest lines above 50 cm⁻¹, the sites with at least 15% of the kinetic energy are: O3 (42%), O1 (31%) and O2 (26%) in the A1 line at 917 cm⁻¹; Cs2 (57%) and Cs1 (41%) in the A1 line at 78 cm⁻¹; Cs2 (61%) and Cs1 (36%) in the A1 line at 61 cm⁻¹. An element's sites are numbered in the structure's order.", "Polar modes are given at their transverse frequencies, with only the Raman area that is scattered within about 15 cm⁻¹ of those. Their longitudinal and oblique waves scatter at other frequencies, up to 1065 cm⁻¹, and are left out of the lines, the total and the shares."]}, "run_times": {"this_property": ["r²SCAN DFPT Γ-point phonons, permittivity and Born charges with their ground state (16 atoms, 45 k-points, further k-points of its own for the field's response): 37 s on 16 vCPUs (AMD EPYC).", "r²SCAN DFPT Raman tensors and χ⁽²⁾ with their ground state (16 atoms, 18 k-points, 48-point k-mesh for the density and further k-points of its own for the field's response): 41 s on 16 vCPUs (AMD EPYC).", "Together these used 21 vCPU-minutes."]}}